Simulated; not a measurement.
{"material": "amorphous Ta₅₃Ti₄₇ oxide", "family": "amorphous high-κ oxides", "design": {"base": "Ta", "second": "Ti", "second_percent": 47, "third": null, "third_percent": 0, "fourth": null, "fourth_percent": 0, "nitrogen": 0}, "nominal_atomic_percent": {"O": 69.37, "Ta": 16.23, "Ti": 14.4}, "method": "One cell of this glass, which learned potentials quenched from the melt and DFT then relaxed. One cell's values scatter about the glass's. Springs kept the hot anions from pairing. So fast a quench leaves more disorder than a real glass has, and the composition may really crystallise or unmix. VASP then calculated the cells in r²SCAN+rVV10 at one k-point, without spin. A cell counts as relaxed if no force is over 0.15 eV/Å. A learned potential proposes how the ions follow a strain or a field, and directions in which it slides are pinned. That can leave one cell's modulus a fifth too high. The moduli are Voigt's averages, an upper bound. Neighbours are counted within 1.32 times the cation's usual distance to its three nearest anions, and their means are over the cations. The mean bond length averages each kind of bond's median. The formation energy is from the elements' crystals and molecules, whose runs had their own cutoff and k-meshes, with no correction. The electrons' responses are plain r²SCAN's. The spectrum is of independent electrons on a finer mesh, with the empty bands raised by HSE06's shift. Tauc's line is fitted where α is 30,000 to 200,000 per cm, and no gap is given where it ends well below the cells' lowest transitions. The index is at 633 nm, from ε∞ in a finite field, with that spectrum's dispersion.", "check_against_measurements": {"summary": "Against measurements on dense films and bulk glasses of oxides and oxynitrides, this method's mean error, and its root-mean-square error in a change, were: density 1% low and 5% (45 cases); Young's modulus 18% low and 21% (29 cases); index 1% high and 3% (34 cases); dielectric constant κ 3% low and 37% (76 cases); Tauc gap 13% low and 23% (31 cases, and 1 with no value). Over amorphous materials of all sorts, they were 1% high and 2% for 50 bond lengths, and 1% high and 13% for 53 coordination numbers. No formation energy or thermal conductivity was compared.", "properties": {"density": {"bar": "met", "least_change_taken_as_resolved": "12%"}, "Young's modulus": {"bar": "missed, with an error in a change of 21% (23% among films), against a bar of 11% and 64% for predicting no change", "least_change_taken_as_resolved": "26%"}, "refractive index": {"bar": "missed, with an error in a change of 4.1% among films, against a bar of 3.5% and 19% for predicting no change", "least_change_taken_as_resolved": "7%"}, "dielectric constant κ": {"bar": "missed, with an error in a change of 37% (45% among films), against a bar of 15% and 90% for predicting no change", "least_change_taken_as_resolved": "57%"}, "Tauc gap": {"bar": "missed, with an error in a change of 23%, against a bar of 9% and 39% for predicting no change", "least_change_taken_as_resolved": "26%"}, "mean bond length": {"bar": "missed, with an error in a change of 2.7% among films, against a bar of 2% and 22% for predicting no change", "least_change_taken_as_resolved": "4%"}, "mean coordination number": {"bar": "missed, with an error in a change of 13% (15% among films), against a bar of 10% and 69% for predicting no change", "least_change_taken_as_resolved": "17%"}}}, "atoms_in_the_cell": {"O": 68, "Ta": 16, "Ti": 14}, "density_g_per_cm3": 6.147, "youngs_modulus_gpa": 98.479, "mean_coordination": 5.567, "mean_bond_length_angstrom": 1.943, "formation_energy_ev_per_atom": -3.13, "bulk_modulus_gpa": 72.256, "shear_modulus_gpa": 38.684, "failures": [], "structure_from_the_learned_potential": {"cubic_cell_side_angstrom": 10.831, "positions_angstrom": {"O": [[4.807, 3.157, 2.5], [6.624, 2.729, 8.622], [8.996, 9.632, 1.784], [7.175, 5.033, 10.233], [1.566, 7.603, 5.437], [4.597, 9.163, 8.487], [1.924, 9.168, 8.671], [7.144, 2.87, 6.052], [5.118, 0.081, 2.302], [10.802, 2.997, 3.176], [1.56, 1.437, 9.43], [4.774, 10.505, 10.524], [6.666, 7.596, 8.992], [6.13, 4.948, 4.302], [4.135, 1.524, 8.997], [9.06, 1.738, 1.253], [1.851, 3.694, 0.566], [10.745, 5.584, 4.596], [4.448, 5.892, 9.038], [6.161, 8.402, 6.494], [4.546, 5.689, 1.413], [9.775, 3.558, 6.824], [2.659, 0.873, 3.986], [0.483, 0.392, 2.283], [1.539, 2.69, 5.389], [6.43, 8.379, 0.951], [8.718, 8.831, 7.244], [10.34, 8.791, 4.985], [8.94, 1.902, 9.304], [2.0, 6.452, 8.976], [10.103, 10.428, 10.392], [4.357, 3.831, 7.526], [8.816, 6.391, 8.43], [7.145, 6.187, 2.395], [3.18, 1.38, 0.932], [7.193, 10.336, 9.68], [3.92, 8.028, 10.708], [3.459, 7.222, 7.093], [2.235, 6.653, 3.33], [8.084, 10.427, 4.974], [9.242, 7.179, 3.237], [1.396, 5.004, 6.74], [4.715, 2.513, 5.319], [1.685, 9.983, 0.259], [3.868, 5.327, 5.62], [10.584, 5.053, 9.796], [8.019, 6.521, 5.702], [6.629, 1.466, 0.244], [3.925, 8.942, 5.109], [4.662, 3.537, 10.403], [3.306, 0.232, 6.644], [6.029, 0.407, 7.3], [2.336, 4.03, 9.007], [9.461, 4.767, 1.122], [6.476, 5.118, 7.356], [6.845, 8.753, 3.396], [5.509, 10.686, 4.9], [10.608, 0.623, 5.011], [4.599, 7.291, 3.468], [7.068, 1.593, 3.583], [7.134, 3.559, 1.811], [1.878, 6.462, 0.758], [8.921, 7.404, 0.373], [8.549, 0.99, 6.809], [10.768, 10.637, 7.601], [3.523, 9.053, 2.225], [0.587, 8.398, 2.36], [8.635, 4.171, 3.902]], "Ta": [[0.829, 1.427, 3.804], [8.907, 5.869, 10.2], [0.306, 7.376, 3.971], [0.822, 10.602, 9.236], [5.727, 4.51, 9.148], [5.133, 9.332, 3.5], [6.003, 1.84, 2.071], [9.577, 10.076, 6.125], [5.639, 4.09, 5.948], [2.95, 2.598, 10.295], [3.068, 5.3, 7.615], [9.121, 3.396, 2.212], [5.965, 8.903, 10.078], [3.371, 7.104, 1.646], [3.311, 7.084, 4.984], [4.919, 9.781, 6.711]], "Ti": [[3.144, 7.9, 8.918], [0.268, 4.139, 5.703], [7.006, 0.956, 5.375], [3.453, 10.43, 0.883], [10.827, 9.788, 1.364], [5.792, 1.098, 9.182], [8.041, 8.111, 1.973], [8.097, 5.881, 4.058], [1.427, 5.147, 10.322], [7.63, 7.382, 7.299], [5.866, 4.849, 2.415], [8.417, 2.565, 7.554], [8.503, 0.807, 10.591], [3.159, 1.619, 5.571]]}}, "structure_relaxed_by_dft": {"cubic_cell_side_angstrom": 10.792, "positions_angstrom": {"O": [[4.75, 3.209, 2.505], [6.573, 2.743, 8.535], [8.932, 9.686, 1.782], [7.142, 4.942, 10.222], [1.645, 7.714, 5.325], [4.645, 9.135, 8.455], [1.979, 9.113, 8.707], [7.124, 2.848, 6.01], [5.133, 0.113, 2.325], [10.553, 2.903, 3.582], [1.541, 1.44, 9.416], [4.677, 10.503, 10.498], [6.626, 7.535, 9.14], [6.089, 5.016, 4.295], [4.102, 1.536, 8.903], [8.988, 1.796, 1.28], [1.855, 3.755, 0.546], [0.061, 5.522, 4.472], [4.377, 5.906, 8.977], [6.11, 8.214, 6.514], [4.453, 5.656, 1.274], [9.724, 3.55, 6.715], [2.708, 0.828, 3.915], [0.469, 0.617, 2.148], [1.543, 2.52, 5.413], [6.256, 8.619, 1.207], [8.553, 8.839, 7.369], [10.151, 8.458, 5.209], [8.869, 1.897, 9.265], [1.924, 6.438, 8.805], [10.064, 10.416, 10.377], [4.351, 3.85, 7.472], [8.774, 6.327, 8.469], [7.06, 6.201, 2.264], [3.205, 1.471, 0.968], [7.134, 10.311, 9.712], [3.961, 7.979, 10.622], [3.464, 7.189, 6.984], [2.234, 6.629, 3.245], [8.181, 10.39, 4.891], [9.219, 7.144, 3.165], [1.388, 4.857, 6.571], [4.703, 2.482, 5.282], [1.683, 9.974, 0.318], [3.843, 5.276, 5.53], [10.501, 4.974, 9.796], [8.088, 6.539, 5.743], [6.572, 1.524, 0.236], [4.074, 8.856, 4.963], [4.641, 3.527, 10.329], [3.34, 0.101, 6.567], [6.07, 0.366, 7.238], [2.321, 4.025, 8.932], [9.447, 4.749, 1.235], [6.456, 5.152, 7.303], [6.96, 8.485, 3.592], [5.63, 10.559, 4.833], [0.006, 0.199, 4.962], [4.636, 7.165, 3.326], [7.098, 1.641, 3.545], [7.079, 3.608, 1.866], [1.778, 6.559, 0.654], [8.811, 7.417, 0.377], [8.609, 0.997, 6.741], [10.751, 10.532, 7.61], [3.535, 9.004, 2.203], [0.582, 8.548, 2.482], [8.564, 4.365, 3.971]], "Ta": [[0.844, 1.315, 3.852], [8.839, 5.815, 10.237], [0.3, 7.347, 3.975], [0.848, 10.536, 9.243], [5.671, 4.543, 9.088], [5.279, 9.193, 3.357], [5.946, 1.892, 2.058], [9.527, 9.931, 6.19], [5.621, 4.073, 5.904], [2.915, 2.617, 10.235], [2.973, 5.267, 7.484], [8.997, 3.411, 2.338], [5.893, 8.893, 10.133], [3.313, 7.098, 1.574], [3.342, 7.045, 4.879], [4.962, 9.706, 6.634]], "Ti": [[3.198, 7.817, 8.841], [0.2, 4.009, 5.496], [7.066, 0.929, 5.305], [3.439, 10.477, 0.96], [10.787, 9.866, 1.398], [5.764, 1.133, 9.103], [8.035, 8.133, 1.972], [7.929, 6.03, 4.063], [1.398, 5.173, 10.233], [7.557, 7.305, 7.349], [5.759, 4.946, 2.39], [8.396, 2.563, 7.504], [8.446, 0.835, 10.591], [3.184, 1.53, 5.524]]}}, "run_times": ["melt and quench on the learned potential PET-MAD-S 1.6 (with VASP's single points, to correct its pressure), 6 runs (98 to 101 atoms): 5,192 to 10,339 s each on 4 vCPUs (AMD EPYC).", "r²SCAN+rVV10 relaxation in VASP, 6 runs (98 to 101 atoms): 1,023 to 1,956 s each on 16 vCPUs (AMD EPYC).", "r²SCAN response to a field in VASP, 4 runs (98 to 101 atoms): 1,906 to 3,071 s each on 16 vCPUs (AMD EPYC).", "r²SCAN+rVV10 force constants in VASP, 4 runs (98 to 101 atoms): 515 to 1,250 s each on 16 vCPUs (AMD EPYC).", "r²SCAN+rVV10 elastic constants in VASP, 6 runs (98 to 101 atoms): 950 to 1,546 s each on 16 vCPUs (AMD EPYC).", "HSE06 levels in VASP, 4 runs (98 to 101 atoms): 193 to 341 s each on 16 vCPUs (AMD EPYC, Intel Xeon).", "r²SCAN optical spectrum in VASP, 4 runs (98 to 101 atoms): 509 to 967 s each on 16 vCPUs (AMD EPYC, Intel Xeon).", "r²SCAN response to a field in VASP (again, by damped steps, as the Born charges had missed their sum rule) (98 atoms): 3,509 s on 16 vCPUs (AMD EPYC)."]}